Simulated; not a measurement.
{"formula": "CrPO4", "space_group": "Cmcm", "property": "altermagnetism and spin splitting", "method": {"name": "r²SCAN+U (U = 1 eV on Cr)", "program": "dft", "known_error": "Its classing of a given order agreed with a second analysis for all 137 antiferromagnets in our tests, so it is as sure as the calculated order and structure."}, "notes": ["These values belong to the calculated collinear order, which may well not be the real one, and another order would have others.", "The remaining notes are on the crystal's structure and ground state.", "In our tests on oxides, the gap in r²SCAN with a U missed measured ones by 0.5 eV on average, and was about as often too wide as too narrow.", "r²SCAN+U can choose the wrong magnetic order, or give one to a crystal that really has none."], "caution": "Some of these results are doubtful; see the notes after them.", "values": {"is_altermagnet": false, "largest_spin_moment_within_a_sphere_μB": 2.41, "best_other_order_less_best_altermagnet_meV_per_magnetic_atom": -0.2}, "measured": ["Measured: ordered moment 2.5 μB (β, CrVO4 type, for Cr, neutron diffraction).", "Measured: ordered moment 2.55 μB (for Cr, give or take 0.1, at 5 K, by neutron diffraction, on a powder)."], "structure": {"cell": {"a": 5.174, "b": 7.778, "c": 6.166}, "sites": [["Cr", "4a", 0, 0, 0], ["P", "4c", 0, 0.3498, 0.25], ["O", "8f", 0, 0.2462, 0.0437], ["O", "8g", 0.2462, 0.4699, 0.25]], "relaxed_in": "r²SCAN+U (U = 1 eV on Cr)", "starting_structure": "a calculated one from the Materials Project"}, "ground_state": {"method": "r²SCAN+U", "program": "dft", "energy_above_hull_meV_per_atom": 0, "magnetic_order": "antiferromagnetic"}, "notes_on_the_results": {"notes": ["In the calculated order, spins are opposed in all of the Cr–Cr pairs at 3.08 Å. The real crystal's pattern can be another.", "It isn't an altermagnet, since a translation takes one spin's atoms to the other's, which makes the two spins' bands the same at every k-point. Of the orders that were searched, the best altermagnet lies within 0.5 meV per Cr of it, which is too close to rank. That compares the best order of each sort on the structure and k-points of the search's rougher runs, and so leaves out what each gains by relaxing."]}}